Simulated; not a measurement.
{"formula": "Cs2IF", "space_group": "P4/nmm", "property": "effective masses", "method": {"name": "r²SCAN+rVV10 without spin–orbit coupling or phonons, as the bare bands' conductivity masses, averaged over each edge's carriers at 300 K", "program": "The DFT code and BoltzTraP2 26.3.1", "known_error": "We have no test on bands as narrow as its holes', whose masses depend strongly on the functional, and whose real carriers often hop as small polarons, while in our tests the electrons' masses of 12 semiconductors were 8% off HSE06's."}, "notes": ["A carrier's mass is the harmonic mean over directions.", "The distance to the next band is the least at one k-point, among the states within 0.1 eV of the edge.", "Spin–orbit coupling on its heavy atoms can change the masses markedly.", "Spin–orbit coupling splits a degenerate valence top, and can make the holes' density-of-states mass lighter.", "The remaining notes are on the crystal's structure and ground state.", "The gap of a halide in r²SCAN+rVV10 is typically 25 to 35% too narrow, by our tests.", "With spin–orbit coupling a gap in r²SCAN+rVV10 is usually too narrow, so it needn't be nearer the real one than the gap without."], "values": {"electron_mass_mₑ": 0.41, "electron_masses_by_direction_mₑ": {"in the ab plane": 0.38, "along c": 0.51}, "electron_density_of_states_mass_mₑ": 0.41, "effective_density_of_conduction_states_at_300_K_per_cm3": 6.5e+18, "conduction_bottom_at": "Γ", "distance_to_the_next_conduction_band_eV": 0.18, "hole_mass_mₑ": 4.3, "hole_masses_by_direction_mₑ": {"in the ab plane": 3.1, "along c": 22}, "hole_density_of_states_mass_mₑ": 9.6, "effective_density_of_valence_states_at_300_K_per_cm3": 7.5e+20, "valence_top_at": "Γ", "distance_to_the_next_valence_band_eV": 0.0}, "structure": {"origin_choice": 2, "cell": {"a": 5.487, "c": 10.773}, "sites": [["Cs", "2a", 0.75, 0.25, 0], ["Cs", "2c", 0.25, 0.25, 0.3421], ["I", "2c", 0.25, 0.25, 0.7067], ["F", "2c", 0.25, 0.25, 0.0894]], "relaxed_in": "r²SCAN+rVV10", "starting_structure": "a calculated one from the Alexandria database"}, "ground_state": {"method": "r²SCAN+rVV10", "program": "dft", "energy_above_hull_meV_per_atom": 13, "magnetic_order": "none"}, "notes_on_the_results": {"notes": ["Two bands meet at the valence top, to within 5 meV."]}, "run_times": {"this_property": ["r²SCAN+rVV10 single point with band energies, 2 runs (8 atoms, 36 k-points): 17 s (bands at 19 k-points) and 19 s (bands at 30 k-points) on 4 vCPUs (Intel Xeon).", "r²SCAN+rVV10 single point with band energies, 4 runs (8 atoms, 36 k-points): from 9 s (bands at 130 k-points) to 23 s (bands at 320 k-points) on 16 vCPUs (Intel Xeon), summing to 61 s.", "BoltzTraP2, band interpolation and Boltzmann transport (8 atoms, 8 bands, 301 irreducible k-points): 9 s on 4 vCPUs (AMD EPYC).", "Together these used 19 vCPU-minutes."]}}